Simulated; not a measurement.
{"formula": "CaCu2Al3", "space_group": "P6/mmm", "property": "optical response and colour of a metal", "method": {"name": "r²SCAN", "program": "dft", "known_error": "In our tests on 21 metals, its reflectance near 633 nm missed the measured one by 4 percentage points in the median, but by 19 to 28 in copper, TiN and AuAl₂, and in an earlier test by 38 in VN."}, "notes": ["The spectrum is that of independent particles, without local fields or spin–orbit coupling. The free electrons' damping isn't calculated, but taken as 0.1 eV. The transitions between bands are smeared by 0.1 eV, and their lifetimes, which would smooth peaks and dips, are left out.", "A reflectance is a flat surface's at normal incidence, and the colour is that of its mirror reflection in daylight. They and ε are means over polarisations. The film is free-standing and has that mean ε, and the sunlight is AM1.5G. The sphere is far smaller than the wavelength, and a value for a range is a mean over photon energy.", "r²SCAN puts the filled d bands of Cu too high, so any transitions from them begin too low, in a true metal by some tenths of an eV.", "The lowest plasmon is taken as the first energy at which ε₁ rises through zero with an ε₂ under 2, or under 5 if that zero is sharp. The strongest peak of energy loss can lie far higher. Over 8 eV ε₁ often grazes zero, so the plasmon can be many eV wide, and another zero could have counted. Its energy hasn't been tested against measurement."], "structure": {"cell": {"a": 5.384, "c": 4.047}, "sites": [["Ca", "1a", 0, 0, 0], ["Cu", "2c", "1/3", "2/3", 0], ["Al", "3g", 0.5, 0, 0.5]], "relaxed_in": "r²SCAN", "starting_structure": "a calculated one from the Alexandria database"}, "values": {"unscreened_plasma_energy_of_free_electrons_eV": 5.53, "polarisation_of_plasmon_and_onset": "none, as they are those of the mean ε", "lowest_plasmon_eV": 14.65, "interband_onset_eV": null, "reflectance_percent": {"450 nm": 61, "550 nm": 64, "633 nm": 65, "650 nm": 64}, "permittivity_at_633_nm": {"ε1": -8.2, "ε2": 28}, "interband_ε2": {"0.5 eV": 39, "0.75 eV": 14, "1 eV": 17, "1.25 eV": 30, "1.5 eV": 31, "2 eV": 26, "3 eV": 13, "5 eV": 6.4}, "plasmonic_quality_−ε1/ε2_at_633_nm": 0.29, "colour_CIELAB": {"L*": 84, "a*": 0, "b*": 2, "C*": 2}, "sunlight_absorbed_by_an_opaque_piece_percent": 36, "daylight_through_a_10_nm_film_percent": 19, "width_of_hyperbolic_range_eV": 0.0, "absorption_of_a_small_sphere_in_water_um2_per_um3": {"400 to 700 nm": 15, "700 to 1350 nm": 4.8}, "mean_interband_ε2_from_800_to_2500_nm": 24}, "ground_state": {"method": "r²SCAN", "program": "dft", "energy_above_hull_meV_per_atom": 0, "magnetic_order": "none"}, "notes_on_the_results": {"notes": ["The mean ε₁ first rises through zero at 1.02 eV, but with an ε₂ of 21 that is too damped to count as a plasmon. The lowest zero that is sharp, or has little loss, is the plasmon at 14.65 eV.", "Up to 8 eV, the mean ε₂ of the transitions between bands has a local peak of 32 at 1.4 eV. It is already over 1 at 0.3 eV, the lowest energy that is looked at, so no onset is given. A clear window, in which it stays under 1 just above the plasmon, is looked for only where the plasmon lies under 5 eV.", "At 633 nm, depending on the polarisation, it reflects 68% across c and 60% along c, a contrast of 8 points.", "The absorption of a small sphere of it in water has no strong, clear peak between 0.5 and 5 eV, but rises to 80 μm² per μm³ by 5 eV. The sphere's plasmon needs ε₁ near −3.5 and a small ε₂.", "From 1.28 eV to 1.95 eV, ε₁ is negative for one polarisation and positive for another, and that is the widest of several such stretches. But to count as hyperbolic it has to be larger in size than ε₂ in both, and no such range is 0.05 eV wide. Within that stretch it comes nearest at 1.67 eV, where ε is −7.9 + 32i across c and 7.5 + 30i along c."]}, "run_times": {"this_property": ["r²SCAN single point with independent-particle optics (6 atoms, 704 k-points, 36 empty bands, k·p interpolation between the k-points): 9.2 min on 4 vCPUs (AMD EPYC)."]}}